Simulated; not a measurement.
{"material": "amorphous SiO₂/largely crystalline HfO₂ with an oxide layer of Tc", "family": "dipole layers between amorphous silica and largely crystalline hafnia", "design": {"dopant": "Tc", "codopant": null, "share": 50}, "added_cations_1e14_per_cm2": {"Tc": 7.26}, "method": "Learned potentials made this structure. NEP89 quenched the two films, and PET-MAD relaxed them, and then, with every mass set to 25 u, melted the middle of the stack at 5000 K, held it at 3200 K for 4.5 ps, cooled it to 1400 K in 9 ps and then to 100 K, and relaxed it. r²SCAN at 500 eV (PAW, Γ point, dipole correction) then relaxed it for up to 12 steps, towards 0.12 eV/Å. Atoms tagged 0 stayed where the potentials put them, and those tagged 2 moved as one body. The undoped stacks' and crystalline oxides' values were calculated beforehand in the DFT code, with the same PAW files. A threshold shift is the vacuum step of a blank, which is the same stack with a layer of HfO₂, less this stack's. In trials with Tc alone, no chain of bonds joined the silica to the hafnia in 8 of 11 cells. The shift of such a cell is that of two separate faces with the oxide between them, and not of a bonded gate stack.", "check_against_measurements": "This method missed its check: for six elements, differences between mean shifts were 0.32 V off, where 0.25 was allowed and predicting no change gives 0.44. That supports a large change's direction, and not its size. The other quantities are unchecked. No measured shift was compared for Tc.", "limits": "There is no silicon channel, gate metal or fixed charge, and the layer was put at the interface by hand. The potentials have no explicit long-range electrostatics. PET-MAD's energies favour large dipoles more than r²SCAN's do, so it probably exaggerates differences between layers. The slab's free faces can set its gap. The melt's height is fixed by an assumed volume for each oxide, which the added thickness mostly repeats.", "note": "This is one small glass. Its step scatters from glass to glass by 0.6 to 1.2 V, depending on the layer, so only the mean of many is a prediction. A state's shares are as the DFT code divides it among the atoms, and another division would give other shares.", "zero_of_the_shifts": "The blank only adds HfO₂ to HfO₂, which should shift nothing, yet its vacuum step lies 0.26 ± 0.05 V from that of the stack with no layer, for an unknown cause. So the zero of these shifts is unsure by about that much, and those from the blank were mostly more negative than the measured ones.", "r2SCAN": {"vacuum_step_hafnia_less_silica_eV": -1.86, "slab_gap_eV": 1.359, "highest_filled_state_shares": {"O": 0.95, "Si": 0.0, "Hf": 0.04, "Tc": 0.01}, "lowest_empty_state_shares": {"O": 0.47, "Si": 0.0, "Hf": 0.03, "Tc": 0.5}, "threshold_shift_V": 0.22, "largest_force_left_eV_per_angstrom": 0.818, "dopants": {"Tc": {"effective_coordination_number": 4.01, "oxygen_bond_angstrom": 1.732, "share_of_its_oxygens_on_Si": 0.06, "share_of_its_oxygens_on_Hf": 0.4}}, "Si_O_Si_bridges": 47, "oxygens_on_one_Si": 2, "O_O_bonds": 0}, "HSE06_on_that_structure": {"vacuum_step_hafnia_less_silica_eV": -1.937, "slab_gap_eV": 2.278}, "structure_from_the_learned_potentials": {"cell_angstrom": [10.5, 10.5, 32.0], "elements": "O O Si O Si O Si O O O O Si O Si O O Si O O O O O O Si O O O O Si O O O Si Si Si O O Si O O Si O Si O O Si Si O O Si O Si Si O Si Si O O O O O O O O O O O Si O O Si Si O O Hf Hf O O O Hf Hf O O O O Hf Hf O Hf O Hf Hf O O O O O O O Hf Hf O O O O O O O O O Hf Hf O O O Hf Hf O O Hf O Hf O O O O Hf O Hf Hf O Hf Hf O O O O O Hf O Hf O O O O Tc O O O O O Tc O Tc O O Tc O O O O O O Tc O O O O Tc O O O Tc O O Tc O O O O", "tags": "000011001110110101010000001100001000010110110011101011110100011001001010111221221112122122212111212211112111122112121222212221112221122212121221111111111111111111111111111111111111", "positions_angstrom": [[2.664, 7.051, 7.267], [5.564, 3.476, 7.739], [6.219, 0.589, 6.769], [2.446, 10.055, 8.679], [4.195, 4.156, 11.62], [7.218, 10.077, 10.2], [6.163, 3.412, 6.238], [1.375, 8.033, 5.235], [9.758, 0.445, 12.196], [6.651, 6.587, 9.859], [10.238, 8.15, 11.704], [8.824, 4.387, 7.056], [4.804, 5.692, 11.658], [6.252, 2.032, 11.88], [7.292, 1.156, 7.881], [8.968, 3.074, 18.85], [5.41, 6.345, 5.745], [4.066, 7.122, 9.604], [6.736, 7.254, 5.436], [0.272, 10.038, 9.984], [0.376, 8.959, 7.486], [8.032, 5.595, 7.736], [9.531, 3.603, 8.297], [0.558, 3.048, 8.319], [3.46, 4.846, 8.317], [6.916, 9.828, 6.034], [5.192, 3.132, 12.458], [6.36, 2.015, 10.24], [0.179, 8.973, 5.888], [4.008, 6.889, 5.051], [3.392, 2.081, 8.339], [5.607, 4.732, 5.421], [1.064, 3.988, 11.214], [7.649, 8.38, 6.226], [3.836, 6.4, 8.194], [9.908, 4.815, 5.916], [5.872, 1.86, 5.772], [0.155, 9.745, 11.575], [5.21, 6.528, 7.343], [1.235, 7.695, 9.618], [9.243, 1.908, 11.653], [7.77, 8.082, 7.837], [5.273, 6.922, 10.676], [9.23, 6.833, 9.694], [9.162, 8.438, 5.589], [3.307, 0.58, 7.716], [7.884, 6.789, 8.813], [0.409, 8.517, 14.573], [10.381, 3.068, 11.92], [0.934, 4.253, 5.81], [2.564, 4.042, 11.915], [4.21, 3.451, 8.603], [7.467, 1.078, 9.511], [5.791, 0.486, 12.231], [1.116, 9.165, 8.899], [6.476, 9.638, 11.605], [0.987, 2.714, 5.189], [4.423, 3.565, 10.163], [1.383, 4.032, 7.34], [1.86, 5.415, 5.177], [4.829, 0.07, 7.465], [1.207, 3.218, 9.779], [8.9, 1.651, 10.06], [2.594, 0.757, 6.262], [7.766, 3.491, 6.257], [7.812, 2.269, 12.374], [0.278, 0.039, 5.381], [2.464, 6.873, 5.647], [5.469, 8.372, 11.395], [0.528, 1.597, 7.57], [0.079, 7.009, 10.559], [1.073, 1.298, 6.04], [4.848, 6.981, 23.251], [10.04, 5.235, 21.334], [8.694, 5.204, 22.848], [2.457, 8.694, 26.529], [0.987, 8.697, 25.135], [2.328, 3.27, 22.871], [8.958, 8.705, 24.928], [2.459, 1.692, 26.528], [8.602, 8.664, 22.86], [1.301, 6.924, 19.601], [3.681, 3.174, 18.85], [1.311, 10.445, 26.949], [2.076, 5.215, 21.4], [2.458, 5.19, 26.526], [10.375, 3.443, 25.413], [2.317, 10.487, 22.926], [7.712, 5.196, 26.513], [3.756, 6.943, 26.898], [5.121, 6.944, 25.423], [3.508, 1.641, 22.804], [3.755, 10.443, 26.904], [7.599, 3.445, 23.069], [7.65, 0.02, 23.062], [1.858, 1.48, 17.696], [8.958, 1.694, 24.931], [6.847, 8.674, 21.634], [0.99, 5.193, 25.13], [5.119, 10.444, 25.425], [3.478, 5.228, 22.833], [6.429, 7.004, 19.792], [4.872, 10.335, 23.158], [9.994, 6.936, 23.304], [3.704, 8.698, 24.942], [1.06, 3.372, 19.505], [7.477, 6.885, 22.924], [4.839, 3.479, 23.258], [5.707, 8.086, 14.713], [6.233, 8.696, 25.129], [5.122, 3.443, 25.422], [0.778, 3.625, 21.585], [10.104, 3.518, 23.301], [6.236, 1.692, 25.136], [7.28, 5.196, 21.33], [10.377, 6.945, 25.411], [3.475, 8.629, 22.752], [9.008, 6.948, 26.881], [6.565, 10.442, 26.947], [7.71, 8.696, 26.514], [8.961, 5.196, 24.928], [6.17, 3.43, 21.567], [1.311, 3.444, 26.949], [9.007, 10.447, 26.891], [3.707, 1.691, 24.942], [10.328, 1.745, 21.477], [0.751, 10.37, 21.561], [1.6, 9.832, 12.356], [7.713, 1.693, 26.518], [10.373, 10.447, 25.416], [3.756, 3.44, 26.898], [6.266, 0.136, 21.592], [8.807, 1.744, 22.827], [6.236, 5.196, 25.128], [6.566, 3.448, 26.944], [1.314, 6.942, 26.944], [2.267, 7.027, 23.046], [9.006, 3.446, 26.884], [0.811, 6.935, 21.526], [3.707, 5.19, 24.942], [3.008, 7.761, 19.353], [0.989, 1.696, 25.133], [6.567, 6.946, 26.942], [7.45, 1.749, 21.276], [4.903, 1.713, 21.364], [0.376, 9.531, 17.982], [8.001, 6.681, 14.211], [7.55, 9.11, 12.72], [3.876, 4.842, 15.697], [7.721, 5.37, 17.939], [2.012, 6.854, 15.974], [2.753, 5.536, 16.739], [2.499, 7.248, 13.229], [7.341, 8.218, 14.351], [6.502, 10.308, 19.46], [3.554, 6.134, 18.248], [5.27, 10.17, 18.221], [5.752, 0.293, 16.748], [7.082, 2.916, 16.838], [2.09, 9.016, 17.987], [2.998, 9.445, 14.859], [10.465, 10.43, 16.64], [2.302, 1.381, 20.737], [2.32, 2.243, 19.115], [2.104, 8.785, 21.107], [10.114, 10.422, 23.283], [0.56, 5.545, 11.083], [4.411, 7.978, 20.981], [7.52, 3.722, 18.255], [9.994, 8.669, 21.398], [4.781, 8.521, 18.068], [1.561, 4.394, 17.082], [6.143, 6.802, 21.401], [6.247, 3.472, 19.496], [4.892, 5.289, 21.367], [1.9, 8.708, 13.821], [0.178, 10.46, 19.453], [8.105, 9.046, 15.594], [3.927, 0.5, 18.85], [9.832, 8.233, 18.016]]}, "structure_after_r2SCAN": {"cell_angstrom": [10.5, 10.5, 32.0], "elements": "O O Si O Si O Si O O O O Si O Si O O Si O O O O O O Si O O O O Si O O O Si Si Si O O Si O O Si O Si O O Si Si O O Si O Si Si O Si Si O O O O O O O O O O O Si O O Si Si O O Hf Hf O O O Hf Hf O O O O Hf Hf O Hf O Hf Hf O O O O O O O Hf Hf O O O O O O O O O Hf Hf O O O Hf Hf O O Hf O Hf O O O O Hf O Hf Hf O Hf Hf O O O O O Hf O Hf O O O O Tc O O O O O Tc O Tc O O Tc O O O O O O Tc O O O O Tc O O O Tc O O Tc O O O O", "tags": "000011001110110101010000001100001000010110110011101011110100011001001010111221221112122122212111212211112111122112121222212221112221122212121221111111111111111111111111111111111111", "positions_angstrom": [[2.664, 7.051, 7.267], [5.564, 3.476, 7.739], [6.219, 0.589, 6.769], [2.446, 10.055, 8.679], [4.225, 4.123, 11.614], [7.195, 10.056, 10.136], [6.163, 3.412, 6.238], [1.375, 8.033, 5.235], [9.803, 0.435, 12.207], [6.664, 6.586, 9.852], [10.346, 8.148, 11.75], [8.824, 4.387, 7.056], [4.873, 5.64, 11.64], [6.287, 1.997, 11.894], [7.292, 1.156, 7.881], [9.507, 3.314, 18.676], [5.41, 6.345, 5.745], [4.071, 7.102, 9.612], [6.736, 7.254, 5.436], [0.269, 10.025, 9.979], [0.376, 8.959, 7.486], [8.032, 5.595, 7.736], [9.531, 3.603, 8.297], [0.558, 3.048, 8.319], [3.46, 4.846, 8.317], [6.916, 9.828, 6.034], [5.201, 3.083, 12.459], [6.382, 2.002, 10.256], [0.179, 8.973, 5.888], [4.008, 6.889, 5.051], [3.392, 2.081, 8.339], [5.607, 4.732, 5.421], [1.084, 3.981, 11.211], [7.649, 8.38, 6.226], [3.836, 6.4, 8.194], [9.908, 4.815, 5.916], [5.872, 1.86, 5.772], [0.205, 9.751, 11.572], [5.21, 6.528, 7.343], [1.248, 7.691, 9.609], [9.269, 1.892, 11.66], [7.77, 8.082, 7.837], [5.285, 6.899, 10.672], [9.236, 6.865, 9.722], [9.162, 8.438, 5.589], [3.307, 0.58, 7.716], [7.901, 6.793, 8.816], [1.348, 8.368, 14.75], [10.406, 3.053, 11.911], [0.934, 4.253, 5.81], [2.591, 4.03, 11.906], [4.21, 3.451, 8.603], [7.478, 1.068, 9.506], [5.867, 0.438, 12.238], [1.119, 9.161, 8.894], [6.502, 9.6, 11.553], [0.987, 2.714, 5.189], [4.437, 3.537, 10.158], [1.383, 4.032, 7.34], [1.86, 5.415, 5.177], [4.829, 0.07, 7.465], [1.218, 3.218, 9.773], [8.913, 1.624, 10.069], [2.594, 0.757, 6.262], [7.766, 3.491, 6.257], [7.842, 2.253, 12.386], [0.278, 0.039, 5.381], [2.464, 6.873, 5.647], [5.47, 8.352, 11.393], [0.528, 1.597, 7.57], [0.105, 7.008, 10.568], [1.073, 1.298, 6.04], [5.34, 7.094, 22.768], [10.509, 5.349, 20.829], [9.195, 5.292, 22.358], [2.931, 8.8, 26.031], [1.46, 8.803, 24.637], [2.805, 3.343, 22.311], [9.431, 8.811, 24.43], [2.932, 1.798, 26.03], [9.11, 8.786, 22.383], [1.762, 7.05, 19.096], [4.267, 3.265, 18.464], [1.785, 10.551, 26.451], [2.55, 5.325, 20.914], [2.932, 5.296, 26.028], [10.848, 3.549, 24.915], [2.786, 10.591, 22.429], [8.185, 5.302, 26.015], [4.23, 7.049, 26.4], [5.594, 7.051, 24.925], [3.979, 1.737, 22.314], [4.228, 10.549, 26.406], [8.08, 3.553, 22.55], [8.135, 0.13, 22.551], [2.442, 1.613, 17.155], [9.431, 1.801, 24.433], [7.276, 8.753, 21.249], [1.463, 5.299, 24.632], [5.592, 10.55, 24.927], [3.951, 5.325, 22.334], [7.016, 7.188, 19.366], [5.347, 10.436, 22.655], [10.468, 7.047, 22.804], [4.177, 8.804, 24.445], [1.631, 3.481, 18.985], [7.95, 6.971, 22.479], [5.311, 3.594, 22.747], [6.349, 7.582, 14.724], [6.707, 8.802, 24.631], [5.596, 3.55, 24.924], [1.25, 3.741, 21.032], [10.59, 3.632, 22.786], [6.709, 1.799, 24.638], [7.759, 5.337, 20.828], [10.85, 7.051, 24.913], [3.956, 8.732, 22.26], [9.482, 7.054, 26.383], [7.039, 10.548, 26.449], [8.184, 8.802, 26.016], [9.435, 5.302, 24.43], [6.65, 3.525, 21.05], [1.784, 3.551, 26.451], [9.48, 10.553, 26.393], [4.181, 1.797, 24.444], [10.838, 1.84, 20.979], [1.243, 10.466, 21.028], [1.678, 9.904, 12.307], [8.186, 1.799, 26.021], [10.846, 10.553, 24.918], [4.229, 3.546, 26.4], [6.742, 0.255, 21.092], [9.302, 1.845, 22.318], [6.709, 5.302, 24.63], [7.04, 3.554, 26.446], [1.787, 7.048, 26.446], [2.755, 7.139, 22.547], [9.48, 3.552, 26.386], [1.293, 7.036, 21.013], [4.181, 5.296, 24.444], [3.466, 7.89, 18.843], [1.463, 1.802, 24.636], [7.041, 7.052, 26.444], [7.933, 1.854, 20.775], [5.39, 1.815, 20.875], [0.845, 9.633, 17.44], [8.621, 6.518, 13.572], [7.672, 9.014, 12.541], [5.566, 4.792, 15.981], [8.281, 5.456, 17.398], [3.734, 6.79, 15.469], [4.116, 5.482, 16.464], [2.891, 7.348, 12.705], [7.845, 7.945, 14.033], [7.005, 10.294, 19.04], [4.225, 6.153, 18.15], [5.872, 10.205, 17.686], [6.588, 0.146, 16.238], [7.9, 2.858, 16.468], [2.551, 9.078, 17.398], [3.796, 9.512, 14.189], [10.906, 10.613, 16.165], [2.834, 1.391, 20.167], [2.887, 2.336, 18.594], [2.623, 8.896, 20.597], [10.587, 10.51, 22.772], [0.579, 5.536, 11.071], [4.908, 8.023, 20.506], [8.114, 3.832, 17.835], [10.468, 8.775, 20.893], [5.234, 8.605, 17.596], [2.868, 4.342, 16.321], [6.659, 6.918, 20.959], [6.746, 3.627, 19.003], [5.39, 5.447, 20.888], [2.459, 8.748, 13.528], [0.726, 10.548, 18.941], [8.793, 8.764, 15.158], [4.566, 0.692, 18.142], [10.256, 8.377, 17.517]]}, "run_times": ["melt and quench of 2 cells with the learned potential PET-MAD, 64 runs (180 atoms): 2,883 to 8,793 s each on 4 vCPUs (AMD EPYC, Intel Xeon).", "r²SCAN relaxation, 114 runs (180 atoms): 167 to 1,161 s each on 16 vCPUs (AMD EPYC, Intel Xeon).", "HSE06 single point, 4 runs (180 atoms): 916 to 1,909 s each on 16 vCPUs (AMD EPYC, Intel Xeon).", "r²SCAN relaxation (180 atoms): 895 s on 16 vCPUs (AMD EPYC)."]}